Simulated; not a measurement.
{"formula": "Cd4BeTe5", "space_group": "I-4", "property": "electric field gradients and quadrupole couplings", "method": {"name": "r²SCAN+rVV10", "program": "dft", "known_error": "In our tests on 74 crystals, 83 quadrupole couplings of various elements lay typically 10% from the measured ones, and within 25% four times in five, though small ones can be far off."}, "notes": ["The gradients are for atoms at rest. Vzz is the tensor's principal value of largest size. A coupling is the size of eQVzz/h, for the isotope's tabulated quadrupole moment Q (Stone, IAEA, INDC(NDS)-0833, 2021). A site's number counts its element's sites in the structure's order.", "Spin–orbit coupling is left out, which can move the gradients at and beside Te. In our tests it moved some heavy elements' by next to nothing, and Bi's in Bi₂Se₃ by over half.", "The remaining notes are on the crystal's structure and ground state.", "The gap in r²SCAN+rVV10 is typically 20 to 30% too narrow, by our tests.", "With spin–orbit coupling a gap in r²SCAN+rVV10 is usually too narrow, so it needn't be nearer the real one than the gap without."], "values": {"sites": {"Cd": {"Vzz_1e21_V_per_m2": 2.18, "asymmetry": 0.47}, "Be": {"Vzz_1e21_V_per_m2": 0.008, "asymmetry": 0.0, "Vzz_axis": "along c", "isotope": "9Be", "quadrupole_coupling_size_MHz": 0.0097, "highest_NQR_line_MHz": 0.0049}, "Te1": {"Vzz_1e21_V_per_m2": -0.084, "asymmetry": 0.0}, "Te2": {"Vzz_1e21_V_per_m2": -2.93, "asymmetry": 0.3}}}, "structure": {"cell": {"a": 9.977, "c": 6.362}, "sites": [["Cd", "8g", 0.1027, 0.2914, 0.4993], ["Be", "2a", 0, 0, 0], ["Te", "2c", 0, 0.5, 0.25], ["Te", "8g", 0.0872, 0.817, 0.7801]], "relaxed_in": "r²SCAN+rVV10", "starting_structure": "a calculated one, made by putting other elements into a structure from the Materials Project or the Crystallography Open Database and relaxing it with the learned potential PET-OMat"}, "ground_state": {"method": "r²SCAN+rVV10", "program": "dft", "energy_above_hull_meV_per_atom": 11, "magnetic_order": "none"}, "run_times": {"this_property": ["r²SCAN+rVV10 single point with electric field gradients (10 atoms, 160 k-points): 37 s on 4 vCPUs (AMD EPYC)."]}}